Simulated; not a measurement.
{"film": "NiSi2", "face": "NiSi₂(111)", "precursor": "Ni(acac)2", "co_reactants": ["SiH4", "H2"], "abbreviations": {"Hacac": "acetylacetone (enol), C5H8O2", "acac": "acetylacetonate, C5H7O2"}, "about": "A calculated cycle of thermal atomic layer deposition (ALD), in growth on one face of the film itself, so it says nothing of nucleation on another material. Its values are calculated, and use a measurement only where they say so. The precursor and the process may never have been tried, and volatility wasn't calculated. * marks an adsorbed species, (g) a gas and (s) a solid. Formulas show which atoms are joined, and no multiple bonds.", "caveat": "In rev-vdW-DF2's tests of this slab with Cl, CO and an adatom, a finer k-mesh than the energies' moved an energy of adsorption by up to 0.02 eV (2.5%), a wider cell (where the site was the same) by 0.009 eV (1.1%), and more held layers by 0.01 eV (1.2%), where the percentages are of those energies' mean size.", "series": ["Thermal ALD on NiSi₂(111) with SiH4 and then H2, in which the metal's precursor changes", "Thermal ALD on NiSi₂(111) from Ni(acac)2, in which the co-reactant changes", "Thermal ALD from Ni(acac)2 and SiH4 and then H2, in which the film or its face changes"], "conditions": "Ni(acac)2 at 10 Pa for 2 s, then SiH4 at 100 Pa for 10 s, then H2 at 100 Pa for 10 s, each followed by 5 s in vacuum.", "method": {"slab": "The slab was cut from the crystal at rev-vdW-DF2's lattice (a = 5.437 Å), and is 10.9 Å thick, with its lowest 50% of atoms held and Si outermost. In rev-vdW-DF2 it had the lowest surface energy of 18 endings of 9 low-index faces that aren't polar, each in its smallest cell, at chemical potentials midway between those of the film's equilibria with its two neighbouring solids.", "dft": "Plane-wave PAW DFT in our DFT code. Each adsorbed fragment and each step was calculated alone on a slab about 11 to 14 Å wide. Learned potentials proposed poses and paths, and rev-vdW-DF2 gave the structures and the adsorbates' harmonic vibrations. r²SCAN+rVV10, optB88-vdW and RPBE are single points on those. optB88-vdW is close kin to rev-vdW-DF2, so their agreement shows little. RPBE has no dispersion, and can leave a molecule unbound on those structures, which acts as a false barrier to its landing, so its kinetics means little for bulky precursors.", "network": "The steps were listed by rule: the loss of each ligand, the scissions of small fragments, chosen transfers of H and of ligands, and the ways to volatile products. A step outside that list may be faster. A metal complex or silane that any of our cycles doses is taken only in the pose in which it lands, even where a step makes it on the face. Some have a form that is lower by 0.2 to about 2 eV, so such a step can be far too slow. A larger ligand breaks down only by the one or two routes that a rough search with the learned potential PET-MAD found easiest, and takes H in one order. That choice matters: for one Ru precursor, adding other cycles' carbon fragments cut the growth 7 to 600 times, and the precursor's own deposition thousands of times.", "rates": "Harmonic transition-state theory, on the adsorbates' own modes less a saddle's lowest, with those under 50 cm⁻¹ raised to that, and ideal gases with their full entropy. There's no tunnelling, and equivalent paths count once. Diffusion and a molecule's landing in its adsorbed state are assumed to have no barrier. An atom joins or leaves a solid, with no barrier, as a bare adatom. On a flat face a lone one usually lies well above the solid, so the last ligand may leave more easily at a real step or island. A metal atom can also do so with one of the face's O, as at a kink, and in a further run with one halogen. Either can give etching, which may or may not be real. Where DFT's layers of a compound film's own elements, or of Al or Zn, gather into islands, atoms also pass straight between those and the solids, which can speed etching as well as growth, though a step's values are a lone adatom's. Other atoms first have to leave theirs.", "simulation": "Our own mean-field rate equations, with 15 sites a nm² and nothing fitted to measurements, ran from the clean face for up to 100 cycles. Residues can go on building up for thousands, so even a growth that isn't marked as still changing may later fall, or stop. By-products never return, one with a metal, Si or B but no C or H leaves no faster than its vapour pressure in that functional allows (where it isn't also a reactant, and the calculated solids and 100 Pa of O2 can make it up; RPBE's is often many powers of ten above the others', and can give false etching), and the face keeps its structure. In a cycle, residues stay on top and block the face, and a solid that their chemical potentials favour is only noted. The precursor was also run by itself, on the steps that all its cycles on this face share, and once more with its metal's carbides, nitrides, oxides and phosphides free to grow and one atomic layer of the film within reach. Any carbon of its own can also become graphite, with no barrier, in a third such run, and in no other. In those three its own O, and its N except on a nitride, are crowded as its other fragments are. No other solid has a surface of its own, so the model can miss the growth of an oxide that ends a real window. The cycles ended sooner only where they repeated exactly, or were very slow to integrate. Any others are marked as still changing if their deposit varied by over 5% plus 0.005 atoms a nm² in the last 30, unless they swing. A swing's mean can depend on the time steps. The metal and each calculated compound of the film's two elements can grow, with no barrier to nucleation or to mixing, though a bare metal atom reaches a compound only through its pure solid, and one atomic layer of the earlier film can react in each cycle, or in the whole of a reactant's run by itself. Many windows rest on that depth. Si or B that nothing takes up stays adsorbed, so its dose limits itself by assumption. Bare foreign adatoms that are under 1e-20 a site name no solid, unless the face also holds islands of them, or bare carbon chains.", "crowding": "A fragment's binding weakens as in DFT's layers of it, or of one with the same two or more atoms other than H, and steeply beyond the densest, which a small cell can make too sharp for a large ligand. Any other, and NH3, is raised by the layer's spreading pressure times its van der Waals footprint, and if it's volatile by at most its binding. Any attraction in DFT's layers is left out, unless single atoms gather into islands. A gas with a calculated vapour pressure counts as volatile above 1e-4 Pa, a sharp switch that can itself start or stop the growth. Only this cycle's own layers lend their curves, so another cycle on this face may crowd the same fragment differently. A molecule that may lie on top of the layer takes almost no room, so one that evaporates slowly can pile up past a layer. A metal complex's saddle is raised as its reactants are, and any other by the mean of its two sides. There are no hydrogen bonds between unlike species, so NH3 and H2O are hindered too much. In 5678 of our rev-vdW-DF2 calculations of a fragment or a saddle in a layer of another, made after this rule was chosen, the mean rise was 0.52 eV, and 0.80 eV by this rule, whose mean error was 0.50 eV (77% of the rises' mean size). 40% of those layers were of O, CO, Cl or F, and 75% on pure metals. A full layer can jam, since a step's products need their whole size in it, which can give a false lack of growth. Growth can be very sensitive to those sizes: making one residue 7% smaller cut one cycle's a hundredfold, and giving fragments that differ only in H their own sizes, in place of one, moved some onsets by over 200 K, in several functionals alike. The model also assumes that H crowds only H, that bare metal atoms crowd only each other, that a co-reactant's own O, N, halogen, Si, B, Al or Zn species crowd only each other (but for O beside a halide or oxide precursor), and that all the rest crowd each other. In DFT's layers those groups do crowd each other. The assumption stands in for a real layer's defects and for reactions on top of it, so the groups' amounts can add up to more than a real face holds. One further run has a single group. Where a layer was calculated in two cells, and its lone fragment binds more strongly in the wider one than in the narrower, that gain is left out, as is any smaller repulsion."}, "checks_against_measurements": ["This model missed our pass mark against published processes (70% of each outcome right, and temperatures within 50 K, better than guessing their median and 75% in order). So did an earlier version, whose cases guided its changes. It ran at its own doses, on flat faces, and is fitted to no case, but wasn't built blind to any. Growth counted, self-limited or not, at any temperature that the paper tried, unless one foreign solid stayed favoured. The figures are rev-vdW-DF2's. Its new cases are too few for a pass. Of 6 processes that grew the metal, it grew it in 3, but all of those are just old cases with one more dose. In 6 that grew an oxide or a nitride, it grew no metal, but nothing else either. For 7 precursors, its temperatures of decomposition were a mean 219 K from the published ones (42% of the absolute temperature; +162 K with its sign), or 120 K (23%; +40 K) if their carbon can become graphite, against 85 K for guessing their median. Many of the published ones are only upper bounds, and one is disputed. On the old cases, which are no test of the changes, it grew the metal in 19 of the 24 that did (RPBE in 4, and rev-vdW-DF2 in 2 if every adsorbate crowds every other), and wrongly in 3 of the 11 that didn't. It was off by 78 K (16%; +58 K) in 18 lowest reported temperatures of growth, against 47 K for guessing, and by 267 K (50%; +255 K) in 8 of decomposition, or 126 K (24%; +37 K) with graphite, against 86 K. Temperatures outside 50 to 650 °C count as those ends, and without graphite 9 of the 15 precursors didn't decompose below 650 °C. Most of the processes that grew the metal burn the ligands of Ru, Rh or Ir, and none confirms the model's growth from a chloride, or of a silicide or an aluminide.", "Against the tabulated enthalpies of 26 whole reactions of 12 precursors (halides, carbonyls and RuO₄), for each molecule of precursor, the mean absolute error was 1.57 eV (47% of the mean size) in rev-vdW-DF2, 1.59 (47%) in r²SCAN+rVV10, 1.94 (57%) in optB88-vdW and 1.76 (52%) in RPBE. Every one was too far uphill in every method, so the methods' spread doesn't show this error. VASP repeated three of them in all but RPBE, and was a further 0.05 to 0.36 eV uphill (2% to 13% of the error). In rev-vdW-DF2, 93 differences between them of over 0.3 eV (5.1 on average) were 15% off, and 95% had the right sign. So rev-vdW-DF2 missed our pass mark (0.5 eV and 15%). For 3 that burn two precursors' ligands, the mean absolute error was 5.53 eV (8.9% of the mean size) in rev-vdW-DF2, 4.46 (7.1%) in r²SCAN+rVV10, 5.67 (9.1%) in optB88-vdW and 4.88 (7.8%) in RPBE. So rev-vdW-DF2 missed our pass mark (the same).", "Against 15 barriers of small molecules on Ru, Rh, Ir and NiAl, derived from measurements (three are those of functionals that match molecular beams, one of them RPBE), the mean absolute error was 0.41 eV (46% of the mean size) in rev-vdW-DF2, 0.50 (55%) in r²SCAN+rVV10, 0.35 (39%) in optB88-vdW and 0.16 (18%) in RPBE. On average rev-vdW-DF2 put the 7 from the gas 0.56 eV (77%) too low, the 5 splittings on the surface 0.29 eV (31%) too low and the 3 recombinations 0.28 eV (22%) too high. In rev-vdW-DF2, 29 differences between them of over 0.2 eV (0.87 on average) were 58% off, and 86% had the right sign. So rev-vdW-DF2 missed our pass mark (0.2 eV and 25%, with differences under 50% off and 85% right in sign). RPBE met it. Trends between faces are barely tested. No measured case had a halogen, a precursor or a large ligand, or was on Mo or a silicide.", "Against 9 binding energies of H, O and small molecules on Ru, Rh and Ir, derived from measurements, the mean absolute error was 0.33 eV (29% of the mean size) in rev-vdW-DF2, 0.49 (43%) in r²SCAN+rVV10, 0.33 (29%) in optB88-vdW and 0.29 (25%) in RPBE. In rev-vdW-DF2, all of them were too strong. RPBE's error is mostly that of NH₃ and two alkanes, which it binds too weakly or not at all. In rev-vdW-DF2, 7 differences between them of over 0.2 eV (0.61 on average) were 25% off, and 100% had the right sign. So rev-vdW-DF2 missed our pass mark (0.2 eV and 25%, with differences under 50% off and 85% right in sign). Trends between faces are barely tested. No measured case had a halogen, a precursor or a large ligand, or was on Mo or a compound."], "this_network": {"fragments": 62, "steps": {"with a saddle": 84, "with no saddle on their lowest proposed path": 2, "with an estimated top": 2, "dropped, since a fragment of theirs falls apart by itself": 1}, "layers": 15}, "how_steps_are_given": "Each functional's list is the reaction energy and the barrier (electronic, in eV), and log10 of the rate constant per second at 200, 300 and 400 °C. All are for the bare face, and count from reactants that lie apart, so crowding changes them. A rate is the constant times each reactant's coverage, and a landing's is for one site at its dose's pressure. The bonds and the prefactor are rev-vdW-DF2's, and the prefactor goes with the electronic barrier at 300 °C. The lists of fastest steps rank only scissions, chosen transfers and desorption, and not additions or most other reverse steps, which may be faster.", "cycle": {"simulation": "rev-vdW-DF2's at 525 °C", "outcome": "self-limited growth, with solid SiO2 favoured", "its last cycle's balance for each Ni atom, to two figures, without traces but with side reactions, which an endless supply of gas can make huge": "Ni(acac)2(g) + 2 SiH4(g) → NiSi2(s) + 1.6 CH3C(O)CHCCH2(g) + 0.44 CH3CCH(g) + 0.4 C2H2(g) + 2.5 H2(g) + 2.4 H2O(g)", "route": "One closed route along that cycle's net flows, for one unit of NiSi2. Others run beside it, so its net reaction needn't be the balance. On balance this route takes up no H2.", "net": {"reaction": "Ni(acac)2(g) + 2 SiH4(g) → NiSi2(s) + 2 CH3C(O)CHCCH2(g) + 3 H2(g) + 2 H2O(g)", "electronic energy, and free energy at 200, 300 and 400 °C with each gas at 1 bar, in eV": {"rev-vdW-DF2": [1.96, -1.16, -1.77, -2.39], "r²SCAN+rVV10": [2.38, -0.74, -1.35, -1.97], "optB88-vdW": [2.4, -0.73, -1.34, -1.95], "RPBE": [1.71, -1.42, -2.03, -2.64]}, "agreement": "The functionals agree on the sign at 300 °C, where they differ by up to 0.69 eV, or 43% of its mean size.", "by_other_methods": {"about": "Enthalpy at 298 K, partly from measurement. The gases and the solid's free atoms are in each method, in Gaussians, with rev-vdW-DF2's vibrations. The atoms condense by their elements' measured enthalpies of sublimation (CRC Handbook, 2000), and a compound forms from its elements in rev-vdW-DF2. It has no spin–orbit coupling, whose lowering of a heavy atom would put deposition further downhill. No rate or simulation uses it. Against the tabulated enthalpies of 12 reductions of gaseous halides and oxides by H₂, the mean absolute error was 0.46 eV (20% of the mean size) in ωB97M-V, 0.55 (23%) in ωB97M(2) and 0.35 (15%) in CCSD(T). So ωB97M-V missed our pass mark (0.5 eV and 15%). On the 26 reactions by which the slabs' methods were checked, the mean absolute error was 0.72 eV (21% of the mean size) in ωB97M-V, 0.85 (25%) in ωB97M(2) and 0.32 (9.4%) in CCSD(T). On the 3 that burn ligands, the mean absolute error was 1.68 eV (2.7% of the mean size) in ωB97M-V, 1.68 (2.7%) in ωB97M(2) and 0.32 (2.1%) in CCSD(T) (on the 1 that gave a value). No scored case had Rh or Ir. The double hybrid ωB97M(2) can break down on Ni and Co complexes: it gives 4.0 eV for Ni(CO)4 → Ni + 4 CO, over twice CCSD(T)'s 1.9. No scored case had Co.", "enthalpy_at_25_°C_eV": {"CCSD(T)": 1.6, "ωB97M-V": 1.56, "ωB97M(2)": 2.26}}}, "doses": [{"dose": "Ni(acac)2", "sum": "Ni(acac)2(g) + 2 Si* → NiSi2(s) + 2 CH3C(O)CHCCH2(g) + H2(g) + 2 O*", "steps": [{"step": "Ni(acac)2(g) → Ni(acac)2*", "rev-vdW-DF2": [-1.79, 0.0, 3.7, 3.7, 3.6], "r²SCAN+rVV10": [-2.41, 0.0, 3.7, 3.7, 3.6], "optB88-vdW": [-1.97, 0.0, 3.7, 3.7, 3.6], "RPBE": [0.11, 0.11, -3.3, -2.9, -2.7]}, {"step": "Ni(acac)2* → Ni(acac)* + acac*", "note": "Its lowest proposed path only rose, with no saddle, so the barrier is a lower bound for that path.", "rev-vdW-DF2": [-1.74, 0.15, 9.5, 9.7, 9.9], "r²SCAN+rVV10": [-1.32, 0.25, 8.4, 8.8, 9.1], "optB88-vdW": [-1.65, 0.14, 9.6, 9.8, 9.9], "RPBE": [-1.58, 0.58, 4.9, 5.9, 6.6], "log10_prefactor": 11.0}, {"step": "Ni(acac)* → Ni* + acac*", "rev-vdW-DF2": [0.15, 0.26, 10.5, 11.0, 11.3], "r²SCAN+rVV10": [0.12, 0.28, 10.3, 10.8, 11.2], "optB88-vdW": [0.16, 0.24, 10.7, 11.1, 11.5], "RPBE": [-0.02, 0.14, 11.7, 12.0, 12.2], "bonds_at_the_saddle": "Ni–C 2.97 Å", "log10_prefactor": 13.3}, {"step": "acac* → CH3C(O)CHC(CH2)O* + H*", "times": "2", "rev-vdW-DF2": [0.02, 0.56, 7.3, 8.1, 8.7], "r²SCAN+rVV10": [-0.05, 0.58, 7.1, 8.0, 8.5], "optB88-vdW": [-0.05, 0.56, 7.4, 8.2, 8.7], "RPBE": [0.1, 0.72, 5.6, 6.7, 7.5], "bonds_at_the_saddle": "C–H 1.57 Å", "log10_prefactor": 13.1}, {"step": "CH3C(O)CHC(CH2)O* → CH3C(O)CHCCH2* + O*", "times": "2", "rev-vdW-DF2": [0.05, 0.63, 6.1, 7.2, 8.0], "r²SCAN+rVV10": [0.01, 0.73, 5.1, 6.4, 7.3], "optB88-vdW": [0.07, 0.57, 6.7, 7.7, 8.4], "RPBE": [0.12, 0.61, 6.4, 7.4, 8.2], "bonds_at_the_saddle": "C–O 2.19 Å", "log10_prefactor": 12.8}, {"step": "CH3C(O)CHCCH2* → CH3C(O)CHCCH2(g)", "times": "2", "rev-vdW-DF2": [2.82, 2.82, -9.1, -4.0, -0.4], "r²SCAN+rVV10": [3.18, 3.18, -13.0, -7.2, -3.2], "optB88-vdW": [2.82, 2.82, -9.1, -4.0, -0.5], "RPBE": [1.54, 1.54, 4.6, 7.3, 9.2], "log10_prefactor": 20.8}, {"step": "2 H* → H2*", "rev-vdW-DF2": [0.52, 1.32, 0.0, 2.3, 3.9], "r²SCAN+rVV10": [0.79, 1.58, -2.8, 0.0, 1.9], "optB88-vdW": [0.54, 1.36, -0.5, 1.9, 3.5], "RPBE": [0.45, 1.36, -0.5, 1.9, 3.5], "bonds_at_the_saddle": "H–H 1.08 Å", "log10_prefactor": 13.9}, {"step": "H2* → H2(g)", "rev-vdW-DF2": [0.05, 0.05, 11.3, 11.2, 11.1], "r²SCAN+rVV10": [0.04, 0.04, 11.4, 11.3, 11.2], "optB88-vdW": [0.06, 0.06, 11.1, 11.1, 11.0], "RPBE": [-0.02, 0.0, 12.0, 11.8, 11.6], "log10_prefactor": 11.6}, {"step": "Ni* → Ni(s)", "reaction_energy_eV": {"rev-vdW-DF2": 0.28, "r²SCAN+rVV10": 0.28, "optB88-vdW": 0.23, "RPBE": 0.4}}, {"step": "1/2 Ni(s) + Si* → 1/2 NiSi2(s)", "times": "2", "reaction_energy_eV": {"rev-vdW-DF2": -0.59, "r²SCAN+rVV10": -0.73, "optB88-vdW": -0.47, "RPBE": -0.49}}]}, {"dose": "SiH4", "sum": "2 SiH4(g) → 4 H2(g) + 2 Si*", "steps": [{"step": "SiH4(g) → SiH4*", "times": "2", "rev-vdW-DF2": [-0.21, 0.0, 5.2, 5.1, 5.1], "r²SCAN+rVV10": [-0.2, 0.0, 5.2, 5.1, 5.1], "optB88-vdW": [-0.26, 0.0, 5.2, 5.1, 5.1], "RPBE": [0.09, 0.09, 3.0, 3.4, 3.7]}, {"step": "SiH4* → SiH3* + H*", "times": "2", "rev-vdW-DF2": [-0.73, 0.81, 3.7, 5.1, 6.1], "r²SCAN+rVV10": [-0.96, 0.76, 4.3, 5.5, 6.5], "optB88-vdW": [-0.71, 0.89, 2.9, 4.5, 5.5], "RPBE": [-0.6, 0.96, 2.2, 3.8, 5.0], "bonds_at_the_saddle": "Si–H 1.74 Å", "log10_prefactor": 12.3}, {"step": "SiH3* → SiH2* + H*", "times": "2", "rev-vdW-DF2": [0.04, 0.74, 4.7, 6.0, 6.9], "r²SCAN+rVV10": [-0.04, 0.82, 3.8, 5.2, 6.3], "optB88-vdW": [0.12, 0.84, 3.6, 5.1, 6.1], "RPBE": [0.11, 0.83, 3.7, 5.1, 6.2], "bonds_at_the_saddle": "Si–H 1.59 Å", "log10_prefactor": 12.5}, {"step": "SiH2* → SiH* + H*", "times": "2", "rev-vdW-DF2": [-0.1, 0.39, 9.5, 10.1, 10.5], "r²SCAN+rVV10": [-0.14, 0.42, 9.1, 9.8, 10.3], "optB88-vdW": [-0.12, 0.42, 9.2, 9.9, 10.3], "RPBE": [-0.13, 0.37, 9.7, 10.3, 10.7], "bonds_at_the_saddle": "Si–H 1.98 Å", "log10_prefactor": 13.5}, {"step": "SiH* → Si* + H*", "times": "2", "note": "Its lowest proposed path only rose, with no saddle, so the barrier is a lower bound for that path.", "rev-vdW-DF2": [-0.28, 0.14, 11.8, 12.0, 12.2], "r²SCAN+rVV10": [-0.3, 0.19, 11.3, 11.6, 11.8], "optB88-vdW": [-0.32, 0.14, 11.8, 12.0, 12.2], "RPBE": [-0.33, 0.14, 11.8, 12.0, 12.1], "log10_prefactor": 13.2}, {"step": "2 H* → H2*", "times": "4", "values": "as above"}, {"step": "H2* → H2(g)", "times": "4", "values": "as above"}]}, {"dose": "H2", "sum": "2 H2(g) + 2 O* → 2 H2O(g)", "steps": [{"step": "H2(g) → H2*", "times": "2", "rev-vdW-DF2": [-0.05, 0.0, 5.8, 5.7, 5.7], "r²SCAN+rVV10": [-0.04, 0.0, 5.8, 5.7, 5.7], "optB88-vdW": [-0.06, 0.0, 5.8, 5.7, 5.7], "RPBE": [0.02, 0.02, 5.8, 5.7, 5.7]}, {"step": "H2* → 2 H*", "times": "2", "rev-vdW-DF2": [-0.52, 0.8, 1.8, 3.0, 3.9], "r²SCAN+rVV10": [-0.79, 0.79, 1.9, 3.2, 4.0], "optB88-vdW": [-0.54, 0.83, 1.5, 2.8, 3.7], "RPBE": [-0.45, 0.91, 0.6, 2.1, 3.1], "bonds_at_the_saddle": "H–H 1.08 Å", "log10_prefactor": 10.1}, {"step": "H* + O* → OH*", "times": "2", "rev-vdW-DF2": [-0.78, 0.72, 5.7, 6.9, 7.8], "r²SCAN+rVV10": [-0.86, 0.81, 4.8, 6.1, 7.1], "optB88-vdW": [-0.68, 0.81, 4.7, 6.1, 7.1], "RPBE": [-0.75, 0.88, 4.0, 5.5, 6.6], "bonds_at_the_saddle": "O–H 1.48 Å", "log10_prefactor": 13.3}, {"step": "OH* + H* → H2O*", "times": "2", "rev-vdW-DF2": [1.16, 1.65, -4.2, -1.2, 0.8], "r²SCAN+rVV10": [1.35, 1.85, -6.3, -3.0, -0.6], "optB88-vdW": [1.26, 1.77, -5.5, -2.4, -0.1], "RPBE": [1.13, 1.73, -5.1, -2.0, 0.2], "bonds_at_the_saddle": "O–H 1.32 Å", "log10_prefactor": 13.2}, {"step": "H2O* → H2O(g)", "times": "2", "rev-vdW-DF2": [0.26, 0.26, 12.7, 13.0, 13.1], "r²SCAN+rVV10": [0.35, 0.35, 11.8, 12.2, 12.5], "optB88-vdW": [0.25, 0.25, 12.9, 13.1, 13.1], "RPBE": [-0.05, 0.0, 13.0, 13.1, 13.1], "log10_prefactor": 15.3}]}]}, "competing_reactions": {"fastest_steps_of_each_reactant_and_ligand": {"Ni(acac)2*": [{"step": "Ni(acac)2* → Ni(acac)* + acac*", "values": "as above"}, {"step": "Ni(acac)2* → Ni(acac)2(g)", "rev-vdW-DF2": [1.79, 1.79, -0.3, 2.9, 5.2], "r²SCAN+rVV10": [2.41, 2.41, -6.9, -2.5, 0.6], "optB88-vdW": [1.97, 1.97, -2.2, 1.4, 3.9], "RPBE": [-0.11, 0.0, 13.0, 13.1, 13.1], "log10_prefactor": 18.7}, {"step": "Ni(acac)2* + H* → Ni(acac)* + Hacac*", "note": "Its top isn't a converged saddle, but is held where a learned potential's was.", "rev-vdW-DF2": [-1.5, 1.3, 2.9, 4.0], "r²SCAN+rVV10": [-0.99, 1.13, -1.0, 1.0, 2.4], "optB88-vdW": [-1.36, 0.95, 0.9, 2.5, 3.7], "RPBE": [-1.17, 1.44, -4.3, -1.7, 0.1], "log10_prefactor": 10.9}], "SiH4*": [{"step": "SiH4* → SiH4(g)", "rev-vdW-DF2": [0.21, 0.21, 12.0, 12.1, 12.2], "r²SCAN+rVV10": [0.2, 0.2, 12.0, 12.2, 12.3], "optB88-vdW": [0.26, 0.26, 11.4, 11.7, 11.9], "RPBE": [-0.09, 0.0, 13.0, 13.1, 13.1], "log10_prefactor": 14.0}, {"step": "SiH4* → SiH3* + H*", "values": "as above"}], "H2*": [{"step": "H2* → H2(g)", "values": "as above"}, {"step": "H2* → 2 H*", "values": "as above"}], "acac*": [{"step": "acac* → CH3C(O)CHC(CH2)O* + H*", "values": "as above"}]}, "the_precursor_alone": {"about": "One dose and purge of the precursor on the clean face at 400 °C, in rev-vdW-DF2's simulation.", "gases_given_off_less_taken_up_per_nm2": {"CH3C(O)CHCCH2(g)": 7.5, "Ni(acac)2(g)": -4.6, "H2(g)": 3.2, "CH3CCH(g)": 1.7, "C2H4(g)": 1.4, "C2H2(g)": 0.27, "H2O(g)": 0.0088}, "left_on_each_nm2": {"O*": 11, "Si*": 0.35}, "one_of_its_routes": "NiSi2(s) + Ni(acac)2(g) → 2 NiSi(s) + 2 CH3C(O)CHCCH2(g) + H2(g) + 2 O*", "steps": [{"step": "Ni(acac)2(g) → Ni(acac)2*", "values": "as above"}, {"step": "Ni(acac)2* → Ni(acac)* + acac*", "values": "as above"}, {"step": "Ni(acac)* → Ni* + acac*", "values": "as above"}, {"step": "acac* → CH3C(O)CHC(CH2)O* + H*", "times": "2", "values": "as above"}, {"step": "CH3C(O)CHC(CH2)O* → CH3C(O)CHCCH2* + O*", "times": "2", "values": "as above"}, {"step": "CH3C(O)CHCCH2* → CH3C(O)CHCCH2(g)", "times": "2", "values": "as above"}, {"step": "2 H* → H2*", "values": "as above"}, {"step": "H2* → H2(g)", "values": "as above"}, {"step": "Ni* → Ni(s)", "values": "as above"}, {"step": "NiSi2(s) → NiSi(s) + Si*", "times": "2", "reaction_energy_eV": {"rev-vdW-DF2": 0.1, "r²SCAN+rVV10": 0.3, "optB88-vdW": -0.01, "RPBE": 0.04}}, {"step": "1/2 Ni(s) + Si* → 1/2 NiSi2(s)", "times": "2", "values": "as above"}]}, "by_thermodynamics": {"about": "Each reactant's most favourable overall reaction by itself or with the film, whatever its rate, among the calculated solids and this network's gases, by rev-vdW-DF2's free energy at 300 °C.", "Ni(acac)2": {"reaction": "13 NiSi2(s) + Ni(acac)2(g) → 14 NiSi(s) + 2 SiO2(s) + 10 SiC(s) + 7 H2(g)", "electronic energy, and free energy at 200, 300 and 400 °C with each gas at 1 bar, in eV": {"rev-vdW-DF2": [-15.15, -18.74, -19.17, -19.61], "r²SCAN+rVV10": [-15.16, -18.76, -19.19, -19.63], "optB88-vdW": [-16.66, -20.26, -20.69, -21.13], "RPBE": [-10.45, -14.05, -14.48, -14.92]}, "agreement": "The functionals agree on the sign at 300 °C, where they differ by up to 6.21 eV, or 34% of its mean size."}, "SiH4": {"reaction": "SiH4(g) → Si(s) + 2 H2(g)", "electronic energy, and free energy at 200, 300 and 400 °C with each gas at 1 bar, in eV": {"rev-vdW-DF2": [-0.24, -0.74, -0.84, -0.94], "r²SCAN+rVV10": [-0.18, -0.69, -0.78, -0.88], "optB88-vdW": [-0.2, -0.7, -0.8, -0.9], "RPBE": [0.0, -0.51, -0.6, -0.7]}, "agreement": "The functionals agree on the sign at 300 °C, where they differ by up to 0.24 eV, or 32% of its mean size."}, "H2": "none"}, "decomposition_in_the_gas": {"method": "Single points in Gaussian bases in our DFT code, on PBE0-D3(BJ) structures, for the single steps that a search with the learned potential OrbMol-v2 found likeliest. Saddles have transition-state theory's rates, and bonds that break without one a ceiling, from rejoining at every collision. The rates are for 10 Pa of the vapour in 100 Pa of N2, and are forward ones alone, so less is lost where the products rejoin. Surfaces, chains and routes of several steps aren't counted, and can be far faster. Against 5 measured rates of silanes' and aluminium alkyls' eliminations at high pressure, the rates were off by a mean factor of 18.1 in ωB97M-V, 19.8 in PBE0-D3(BJ) and 86.0 in r²SCAN-D4. As free-energy barriers, in ωB97M-V, 8 differences between them of over 0.2 eV (0.68 on average) were 29% off, and 100% had the right sign. So ωB97M-V missed our pass mark (tenfold, with differences under 50% off and 85% right in sign). No transition metal's rate was checked, nor the slowing at low pressure. These rates aren't in the simulation.", "Ni(acac)2": {"fastest_at_400_°C": "Ni(acac)2 → Ni(acac)(CH3) + CH3C(O)CHCO", "doubts": ["Some of these results are doubtful; see the notes after them."], "log10 of a ceiling on the calculated channels' forward rate per second at 200, 300 and 400 °C": {"ωB97M-V": [-10.2, -6.0, -3.0], "PBE0-D3(BJ)": [-9.4, -5.3, -2.4], "r²SCAN-D4": [-10.0, -4.3, -0.3], "ωB97M(2)": [-12.4, -6.2, -1.9], "CCSD(T)": [-10.5, -4.7, -0.6]}, "notes_on_the_results": {"doubts": ["The fastest channel, Ni(acac)2 → Ni(acac)(CH3) + CH3C(O)CHCO, needs a change of spin, so its real rate may be lower by many powers of ten.", "ωB97M-V's barrier of Ni(acac)2 → Ni(acac)(CH3) + CH3C(O)CHCO is 31 kJ/mol above CCSD(T)'s 192 (both electronic), so the main value is unsure."]}}, "SiH4": {"fastest_at_400_°C": "SiH4 → SiH2 + H2", "doubts": ["This molecule is one of the check's. At 837 °C and high pressure, ωB97M-V's rate for single molecules is 7.4 times too slow."], "log10 of the calculated channels' forward rate per second at 200, 300 and 400 °C": {"ωB97M-V": [-13.9, -9.4, -6.3], "PBE0-D3(BJ)": [-14.8, -10.2, -6.9], "r²SCAN-D4": [-15.2, -10.5, -7.2], "ωB97M(2)": [-14.9, -10.2, -7.0], "CCSD(T)": [-14.4, -9.8, -6.7]}}, "H2": {"fastest_at_400_°C": "H2 → 2 H", "log10 of a ceiling on the calculated channels' forward rate per second at 200, 300 and 400 °C": {"ωB97M-V": [-39.8, -31.6, -25.8], "PBE0-D3(BJ)": [-38.0, -30.1, -24.5], "r²SCAN-D4": [-39.4, -31.3, -25.6], "ωB97M(2)": [-39.8, -31.6, -25.8], "CCSD(T)": [-40.2, -31.9, -26.1]}}}}, "simulated_growth": {"about": "Simulated every 25 °C. Growth is the metal's atoms a nm² in the last cycle, and counts from 0.15. It's unlimited, as in chemical vapour deposition, if it's over 30 or if a dose of the precursor by itself still deposits over a quarter as much after 200 to 1,900 s of it, on the shared steps, which lack any traps or routes that this cycle's add. That deposit may then still be changing, by tenfold or more. What one reactant deposits otherwise is named at about that share, and etching is a net loss of the metal. Such rates assume an endless supply of gas. Self-limited growth needn't be saturated, since the cycle may clear the residues that stop a reactant by itself. A window is where growth is self-limited, the metal's share of the deposit is within 9 at.% of the film's, the precursor doesn't go on depositing with its residues, and no foreign solid is named. One is named only if it's favoured at the end of every dose (in unlimited growth, of the precursor's), among the elements and the incomplete set of compounds, nearly all binary, that were calculated. The face also has to hold over one atom a nm² of each of its foreign elements, even if only in whole ligands, so a solid may be favoured within a window too. Of several, the one that gains most for each of its atoms is named, though another may be more stable. All four functionals put every checked deposition from a halide, a carbonyl or RuO4 too far uphill, by about half of its enthalpy's mean size, so a lack of growth, or etching, may be false even where they agree.", "doubt": "The precursor's carbon has no sink in the model's main runs, so any that stays shuts the face, and limits the growth by assumption. A lack of deposition by the precursor alone, or a window's upper end, is therefore no sign that it's stable. In the other limit, if its carbon can also become graphite with no barrier, which may be too easy, the precursor alone still stops up to 650 °C in rev-vdW-DF2. Other residues, or fragments that don't reach bare C, can still shut the face, so that is no sign of stability either. Near or below the simulated amounts of O*, DFT's layers rebuild the face or react, so their saturation is unsure, and a real face may go on reacting.", "rev-vdW-DF2": {"outcomes": {"50 to 500 °C": "no growth of NiSi2, with solid SiO2 favoured", "525 to 650 °C": "self-limited growth, with solid SiO2 favoured"}, "°C": [100, 150, 200, 250, 300, 350, 400], "Ni in a cycle": [0.0062, 0.018, 0, 0, 0, 0, 0.011], "Si in a cycle": [0, 0.011, 0.032, 0, 0, 0.0062, 0.021], "Ni from the precursor alone, with no sink for its carbon": [0, 0.022, 0, 0, 0, 0, 0], "Ni from the precursor alone, if its residues can form solids, and its carbon graphite, with no barrier": [0, 0.022, 0, 0, 0, 0, 0], "still_changing_in_the_last_cycle": "150 and 225 °C", "C left in broken ligands by its first dose": [20, 21, 19, 5.0, 0.69, 0.46, 0.047], "at_400_°C_where_the_cycles_give_no_growth": {"left_on_each_nm2": {"Si*": 16, "O*": 11}, "most_limiting_step": "OH* + H* → H2O*, in the dose and purge of H2. Its barrier on the bare face is 1.65 eV. Made ten times faster both ways, it raises the growth a few cycles later from 0.011 to 0.11, the most of 18 tried that pile up no residue. Over the last 20 of 200 more cycles the mean growth is 0.11 with that haste, and 0.011 without."}}, "r²SCAN+rVV10": {"outcomes": {"50 to 500 °C": "no growth of NiSi2, with solid SiO2 favoured", "525 to 650 °C": "self-limited growth, with solid SiO2 favoured"}, "°C": [100, 150, 200, 250, 300, 350, 400], "Ni in a cycle": [0, 0.013, 0, 0, 0, 0.006, 0.018], "Si in a cycle": [0, 0, 0.013, 0, 0.0057, 0.012, 0.035], "Ni from the precursor alone, with no sink for its carbon": [0, 0.011, 0, 0, 0, 0, 0], "Ni from the precursor alone, if its residues can form solids, and its carbon graphite, with no barrier": [0, 0.011, 0, 0, 0, 0, 0], "C left in broken ligands by its first dose": [20, 18, 17, 17, 8.4, 0.58, 0.55], "at_400_°C_where_the_cycles_give_no_growth": {"left_on_each_nm2": {"Si*": 16, "O*": 11}, "most_limiting_step": "OH* + H* → H2O*, in the dose and purge of H2. Its barrier on the bare face is 1.85 eV. Made ten times faster both ways, it raises the growth a few cycles later from 0.018 to 0.19, the most of 18 tried that pile up no residue. Over the last 20 of 200 more cycles the mean growth is 0.19 with that haste, and 0.018 without."}}, "optB88-vdW": {"outcomes": {"50 to 650 °C": "no growth of NiSi2, with solid SiO2 favoured"}, "°C": [100, 150, 200, 250, 300, 350, 400], "Ni in a cycle": [0.016, 0, 0, 0, 0, 0, 0], "Si in a cycle": [0, 0, 0, 0.046, 0, 0, 0], "Ni from the precursor alone, with no sink for its carbon": [0.014, 0, 0, 0, 0, 0, 0], "Ni from the precursor alone, if its residues can form solids, and its carbon graphite, with no barrier": [0.014, 0, 0, 0, 0, 0, 0], "still_changing_in_the_last_cycle": "125 and 275 °C", "C left in broken ligands by its first dose": [20, 23, 17, 4.5, 0.56, 0.12, 0.0056], "at_400_°C_where_the_cycles_give_no_growth": {"left_on_each_nm2": {"Si*": 16, "O*": 11}, "most_limiting_step": "OH* + H* → H2O*, in the dose and purge of H2. Its barrier on the bare face is 1.77 eV. Made ten times faster both ways, it raises the growth a few cycles later from 0.00086 to 0.0043, the most of 11 tried that pile up no residue. Over the last 20 of 200 more cycles the mean growth is 0.0043 with that haste, and 0.00086 without."}}, "RPBE": {"outcomes": {"50 to 650 °C": "no growth of NiSi2"}, "°C": [100, 150, 200, 250, 300, 350, 400], "Ni in a cycle": [0, 0, 0, 0, 0, 0, 0], "Si in a cycle": [0, 0, 0, 0, 0, 0, 0], "Ni from the precursor alone, with no sink for its carbon": [0, 0, 0, 0, 0, 0, 0], "Ni from the precursor alone, if its residues can form solids, and its carbon graphite, with no barrier": [0, 0, 0, 0, 0, 0, 0], "still_changing_in_the_last_cycle": "525 and 650 °C", "C left in broken ligands by its first dose": [0, 0, 0, 0, 0, 0, 0], "at_400_°C_where_the_cycles_give_no_growth": {"left_on_each_nm2": {"Si*": 1.5}, "most_limiting_step": "SiH4* → SiH3* + H*, in the dose and purge of SiH4. Its barrier on the bare face is 0.96 eV. Made ten times faster both ways, it raises the growth a few cycles later from 5.2e-07 to 5.5e-06, the most of 7 tried that pile up no residue. Over the last 20 of 200 more cycles the mean growth is 8.9e-06 with that haste, and 6.5e-07 without."}}, "rev-vdW-DF2, if every adsorbate crowds every other": {"50 to 575 °C": "no growth of NiSi2, with solid SiO2 favoured", "600 °C": "self-limited growth, with solid SiO2 favoured", "625 °C": "self-limited growth, off the film's composition, with solid SiO2 favoured", "650 °C": "self-limited growth, with solid SiO2 favoured"}}, "one_simulated_cycle": {"about": "Cycle 7 of rev-vdW-DF2's simulation at 525 °C, on each nm². Only the largest amounts are given.", "doses": [{"dose": "Ni(acac)2", "gases_given_off_less_taken_up": {"CH3C(O)CHCCH2(g)": 0.3, "Ni(acac)2(g)": -0.19, "H2(g)": 0.18, "CH3CCH(g)": 0.083, "C2H2(g)": 0.077, "C2H4(g)": 0.0063}, "left_after_its_purge": {"Si*": 15, "O*": 11}, "change_in_solids": {"NiSi2(s)": 0.18}}, {"dose": "SiH4", "gases_given_off_less_taken_up": {"H2(g)": 0.75, "SiH4(g)": -0.38, "H2O(g)": 0.0089}, "left_after_its_purge": {"Si*": 16, "O*": 11}, "change_in_solids": {}}, {"dose": "H2", "gases_given_off_less_taken_up": {"H2(g)": -0.45, "H2O(g)": 0.45}, "left_after_its_purge": {"Si*": 16, "O*": 11}, "change_in_solids": {}}]}, "simulated_window_up_to_400_°C": {"rev-vdW-DF2": "none", "r²SCAN+rVV10": "none", "optB88-vdW": "none", "RPBE": "none", "agreement": "No functional has one.", "rev-vdW-DF2, if every adsorbate crowds every other": "none"}}